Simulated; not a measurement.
{"formula": "LaScIn", "space_group": "P4/nmm", "property": "orbital make-up of the electronic states", "method": {"name": "r²SCAN, with Löwdin's projections of the states", "program": "our DFT code", "known_error": "In our tests on 61 crystals, our DFT code and VASP agreed within 0.05 eV on a centre and 1 point on a share nine times in ten, but another choice of orbitals often changes a share by 10 to 60% of itself, and typically moves a centre by 0.1 eV, or by 0.3 for an early metal's d and 0.7 for a metal's p."}, "notes": ["Our DFT code projects the states on free atoms' orbitals, made orthogonal by Löwdin's method, and our own script averages over energy, so counts and shares are approximate.", "A shell's centre is the mean energy of the middle 80% of its filled states, over all its element's atoms, and its marks are the means around their 10% and 90% points. Its count includes its share of the bonds, so a formally empty shell has one too.", "Energies are from the Fermi level, and states are counted down to −12 eV, or −17 for La 5d, Sc 3d, In 5s and In 5p. A shell may have gaps between its marks, so its centre is a mean and needn't be a level. Weight in a distant band can pull a mark far out, and the centre too.", "Densities of states are of both spins, and are converged to about 5%, except beside narrow peaks and in dips. Those at the Fermi level are averaged over about 0.1 eV, so beside a steep edge they take in its tail.", "The rest of the states lies in shells that aren't named, such as most elements' outer s, or in no orbital, as between the atoms. Most metals' empty p shells aren't projected on, so their neighbours' counts and shares take in part of that weight.", "The d shells of La and Sc are wide enough to take in part of the neighbours' states, so their weight in the filled states and at the Fermi level can be too high.", "The f shell of La is empty in the free atom, so its count is mixed in from other states, and its weight in the filled states and at the Fermi level depends much on the projection.", "These states are calculated without spin–orbit coupling, which would split In 5p.", "The remaining notes are on the crystal's structure and ground state.", "r²SCAN can give a metal moments that are too large, or that the real one lacks, and can choose the wrong order."], "values": {"filled_shells": {"La 5d": {"electrons_per_atom": 2.1, "centre_eV": -1.18, "lower_mark_eV": -4.2, "upper_mark_eV": -0.2}, "La 4f": {"electrons_per_atom": 0.1, "centre_eV": -0.83, "lower_mark_eV": -2.8, "upper_mark_eV": -0.2}, "Sc 3d": {"electrons_per_atom": 1.7, "centre_eV": -1.07, "lower_mark_eV": -3.6, "upper_mark_eV": -0.3}, "In 5s": {"electrons_per_atom": 1.2, "centre_eV": -5.49, "lower_mark_eV": -6.1, "upper_mark_eV": -4.0}, "In 5p": {"electrons_per_atom": 2.6, "centre_eV": -1.3, "lower_mark_eV": -2.5, "upper_mark_eV": -0.5}}, "states_at_the_fermi_level_per_eV_per_atom": 0.46, "mean_states_per_eV_per_atom_in_ranges_from_the_fermi_level": {"−1.5 to 0 eV": 1.08, "−0.3 to 0 eV": 0.78, "0 to 0.3 eV": 0.55, "0 to 1.5 eV": 1.23}, "shares_at_the_fermi_level_percent": {"La 5d": 35, "Sc 3d": 29, "In 5p": 24, "La 4f": 4, "In 5s": 1, "the rest": 7}, "states_at_the_fermi_level_per_eV_per_atom_of_its_element": {"La 5d": 0.48, "La 4f": 0.054, "Sc 3d": 0.4, "In 5s": 0.011, "In 5p": 0.33}}, "structure": {"origin_choice": 2, "cell": {"a": 4.77, "c": 7.949}, "sites": [["La", "2c", 0.25, 0.25, 0.3452], ["Sc", "2a", 0.75, 0.25, 0], ["In", "2c", 0.25, 0.25, 0.7678]], "relaxed_in": "r²SCAN", "starting_structure": "a calculated one from the Alexandria database"}, "ground_state": {"method": "r²SCAN", "program": "our DFT code", "energy_above_hull_meV_per_atom": 6, "magnetic_order": "ferromagnetic"}, "notes_on_the_results": {"notes": ["Within 1.5 eV of the Fermi level the density of states, per eV and atom and averaged over about 0.1 eV, is highest (1.83) at +1.45 eV. Within 1.5 eV of the Fermi level it is lowest (0.44) at +0.05 eV."]}, "run_times": {"this_property": ["Our DFT code, r²SCAN single point with density of states (6 atoms, 320 k-points, 1,764-point k-mesh for the density of states, spin-polarised): 32 s on 16 vCPUs (AMD EPYC)."]}}